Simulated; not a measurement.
{"property": "adsorption energy", "adsorbate": "RuCp2", "adsorbate_name": "bis(cyclopentadienyl)ruthenium", "adsorbate_formula": "C10H10Ru", "surface": "bare WC(0001), ending in W", "series": ["Adsorption of RuCp2 on the bare close-packed faces of TiN, TaN and WC, changing the compound"], "definition": "The energy of the slab with one adsorbate, less those of the relaxed clean slab and the free adsorbate, so that a negative one means binding. It has no zero-point, thermal or spin–orbit term.", "method": "Plane-wave PAW DFT, with a dipole correction and Gaussian smearing of 0.2 eV, extrapolated to none. r²SCAN+rVV10 relaxed the slabs at a cutoff of 570 eV with a shifted 2×2 mesh, and their energies are single points with a Γ-centred 3×3 mesh. rev-vdW-DF2 and vdW-DF2 each relaxed the lowest structure and its references again, with no search of its own (so a looser form may be lower in it) and with the slab scaled to its own lattice, at 510 eV (570 for vdW-DF2). The free adsorbate is in a box, at Γ with 0.01 eV of smearing, relaxed from a conformer that the learned potential OrbMol chose. The DFT code's cutoffs are the middle of a smooth edge, and its single points have its search for lower electronic states. The slab's runs have no spin, and that with the adsorbate was tested for a magnetic state.", "slab": "The slab was cut from the bulk crystal, with 7 atomic layers, and W outermost on both sides. The lowest 3 are held at the bulk's places. Its cell has 48 W and 36 C, and one adsorbate on one side, which is 1.14 per nm².", "search": "The learned potential PET-MAD with D3 and another learned potential proposed poses from 240 starts and 48 further moves. DFT took a few steps in 17 trials, and went on to relax 4. The search was for the whole molecule, and didn't look for its reactions, whose products may lie much lower. A further search with PET-MAD, from 80 more starts, let the molecule's ligands slip on its metal, and DFT's trials include its best whole poses. Starts were put in contact, so a barrier may lie between the gas and a structure here.", "known_errors": "Against 5 measured energies of small molecules on RuO₂, IrO₂ and TiN, r²SCAN+rVV10 failed our check. It missed them by 0.47 eV on average (41% of their mean), mostly binding too strongly. The other methods' errors in the energies were 31% in rev-vdW-DF2, 17% in vdW-DF2 and 36% in RPBE. None of those adsorbates had Ru. Against the RPA on its own structures, on Cu, Ru, Mo and TiN, r²SCAN+rVV10 bound molecules more strongly by 0.42 eV on average (44%, in 38 cases), and atoms and radicals by 0.45 eV (12%, in 17). rev-vdW-DF2 did so by 21% and 13%. In 70 random cases, two searches that were at least as thorough as this one differed by over 0.05 eV in five (by up to 1.2 eV, or about 50%), and in a sixth only one of them found a minimum with the molecule whole. So a lower structure is missed in a few per cent or more. In 25 cases, 1.3 to 2 times the area moved the energy by 0.02 eV on average (1%), and 0.19 at most. On ten metallic faces two more held layers moved CO's and O's energies by 0.06 eV on average (2%), and by 0.13 at most.", "notes": ["A ligand has slipped or loosened, so that 6 of the molecule's 10 Ru–C bonds are still near a normal length."], "doubts": ["Some of these results are doubtful; see the notes after them."], "adsorption_energy_eV": {"r²SCAN+rVV10": -3.49, "rev-vdW-DF2": -3.28, "vdW-DF2": -1.59}, "agreement": "The 3 functionals agree on the sign. They span 1.90 eV, or 54% of r²SCAN+rVV10's value.", "in_r²SCAN+rVV10": {"geometry": {"about": "A bond here is a distance within 0.4 Å of the sum of two covalent radii, or 0.3 Å with H.", "binding": "Its Ru is bonded to 3 W of the surface; 3 of its C are each bonded to 1 W of the surface; 2 of its C are each bonded to 3 W of the surface. Within the adsorbate 4 Ru–C bonds opened.", "bonds_to_the_surface": {"adsorbate Ru (which had bonds to 10 C) to surface W (which had 3 C among its neighbours)": {"ang": [2.54, 2.54, 2.76], "bond_index_ICOBI": [0.76, 0.75, 0.37]}, "adsorbate C (which had bonds to 2 C, 1 H and 1 Ru) to surface W (which had 3 C among its neighbours)": {"ang": [2.16, 2.16, 2.16, 2.33, 2.33, 2.37, 2.37, 2.66, 2.67], "bond_index_ICOBI": [0.37, 0.62, 0.62, 0.33, 0.33, 0.31, 0.31, 0.21, 0.21]}}, "height_of_its_lowest_C_over_the_outermost_W_ang": 1.78, "its_most_changed_bonds_free_and_adsorbed_ang": {"Ru–C": [[2.177, 4.527], [2.178, 4.526], [2.177, 3.282], [2.178, 3.281]], "C–C": [[1.429, 1.575], [1.429, 1.575], [1.429, 1.52], [1.429, 1.52]], "C–H": [[1.079, 1.101], [1.079, 1.101], [1.079, 1.092], [1.079, 1.088]]}, "largest_move_in_the_slab_but_for_H_ang": {"W": 0.1}, "shortest_distance_to_its_periodic_images_ang": 2.38}, "parts_of_the_energy_eV": {"straining_the_slab": 0.38, "straining_the_adsorbate": 8.92, "between_its_periodic_images_without_the_slab": -0.06, "joining_the_two_in_those_shapes": -12.73}, "rVV10's_term_within_the_whole_eV": -1.18, "bader_charges_e": {"net_on_the_adsorbate's_atoms": -2.07, "at_its_closest_bonds_before_and_after": {"adsorbate Ru (which had bonds to 10 C)": [0.67, -0.02], "adsorbate C (which had bonds to 2 C, 1 H and 1 Ru)": [-0.11, -0.34], "surface W (which had 3 C among its neighbours)": [0.72, 0.9]}}, "dipole_of_the_free_adsorbate_debye": 0.0, "work_function_clean_and_covered_eV": [5.17, 3.53], "d_band_centre_of_the_clean_site_from_the_fermi_level_eV": {"W": 0.42}, "other_relaxed_structures": [{"binding": "Its Ru is bonded to 3 W of the surface; 3 of its C are each bonded to 1 W of the surface; 1 of its C is bonded to 3 W of the surface; 2 of its H are each bonded to 1 W of the surface. Within the adsorbate 3 Ru–C bonds opened.", "closest_bonds": ["adsorbate Ru (which had bonds to 10 C) to surface W (which had 3 C among its neighbours), 2.47 Å", "adsorbate Ru (which had bonds to 10 C) to surface W (which had 3 C among its neighbours), 2.69 Å"], "energy_from_the_same_zero_eV": -2.55}, {"binding": "It is split into C10H9Ru (bonded to the surface's W) and H (bonded to the surface's W). Within the adsorbate 3 Ru–C and 1 C–H bonds opened.", "energy_from_the_same_zero_eV": -2.95}], "structure": {"about": "In Å, from the slab's nearest atom, with z along the outward normal.", "cell_ang": [[10.071, 0.0, 0.0], [-5.035, 8.721, 0.0], [0.0, 0.0, 29.0]], "adsorbate": ["Ru -0.99 -1.72 1.92", "C 1.59 0.31 1.73", "C 1.89 1.77 2.00", "C 0.58 2.53 2.00", "C -0.53 1.52 1.73", "C 0.08 0.14 2.15", "H 2.20 -0.45 2.24", "H 2.60 1.98 2.80", "H 0.41 3.24 2.81", "H -1.50 1.68 2.24", "H 0.08 0.15 3.24", "C -0.57 -2.40 4.11", "C -0.72 -3.55 3.31", "C -2.06 -3.55 2.80", "C -2.73 -2.39 3.30", "C -1.81 -1.68 4.11", "H 0.33 -2.10 4.62", "H 0.03 -4.30 3.12", "H -2.55 -4.41 2.33", "H -3.75 -2.12 3.10", "H -2.01 -0.75 4.61"], "nearest_atoms_of_the_slab": ["W 0.00 0.00 0.00", "W -0.05 2.98 -0.02", "W 2.61 1.45 -0.02", "W -2.47 -4.28 -0.02", "W -2.51 1.51 -0.06", "W 2.56 -1.42 -0.06", "W 0.06 -2.92 -0.05", "W -2.56 -1.41 -0.05", "C -0.81 1.47 -1.41", "C 1.68 0.04 -1.41", "C -0.82 -1.43 -1.40", "W -5.03 -2.85 -0.09", "W 0.04 -5.78 -0.09", "C 1.70 2.95 -1.34", "W -2.49 4.43 -0.09", "W 5.08 0.06 -0.09"]}}, "as_the_other_functionals_relaxed_it": {"rev-vdW-DF2": {"lattice_longer_by_percent": 0.3, "bond_from_its_Ru_to_W_ang": 2.54}, "vdW-DF2": {"lattice_longer_by_percent": 2.4, "binding": "Its Ru is bonded to 3 W of the surface; 3 of its C are each bonded to 1 W of the surface; 2 of its C are each bonded to 2 W of the surface. Within the adsorbate 4 Ru–C bonds opened.", "bond_from_its_Ru_to_W_ang": 2.62}}, "orbital_levels_from_the_vacuum_eV": {"about": "An empty level within 1.2 eV of the vacuum is left out.", "r²SCAN+rVV10": {"free_adsorbate": {"highest_filled": -4.82}}}, "notes_on_the_results": {"doubts": ["It counts as whole, but has 4 Ru–C bonds stretched by over 18%, and so has gone part of the way to a reaction."]}, "runs_below": "They are those on the slab with its adsorbate, and any that ran out of memory. The references' had like inputs, and are left out with their warnings. The first steps were stopped after six on purpose, which the DFT code can call a failure.", "run_times": ["relaxations with a learned potential, and not DFT (105 atoms): 32 s on one shared H100.", "search for poses with the learned potential PET-MAD-S 1.6.0 and D3, 2 runs (105 atoms): 1,152 to 1,401 s each on 16 vCPUs (AMD EPYC).", "r²SCAN+rVV10 first steps from several poses in the DFT code, 5 runs (105 atoms): 489 to 1,252 s each on 8 vCPUs (AMD EPYC, Intel Xeon).", "r²SCAN+rVV10 relaxation, 4 runs (105 atoms): 137 to 975 s each on 8 vCPUs (AMD EPYC, Intel Xeon).", "r²SCAN+rVV10 single point (105 atoms): 1,006 s on 16 vCPUs (AMD EPYC).", "r²SCAN+rVV10 single point, 2 runs (105 atoms): 414 to 616 s each on 8 vCPUs (Intel Xeon).", "rev-vdW-DF2 relaxation (105 atoms): 346 s on 8 vCPUs (Intel Xeon).", "rev-vdW-DF2 single point (105 atoms): 71 s on 8 vCPUs (AMD EPYC).", "vdW-DF2 relaxation (105 atoms): 580 s on 8 vCPUs (Intel Xeon).", "vdW-DF2 single point (105 atoms): 94 s on 8 vCPUs (AMD EPYC)."]}